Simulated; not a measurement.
{"formula": "Gd4C2Br3", "space_group": "Pnma", "property": "Mössbauer parameters", "of": {"nucleus": "155Gd"}, "method": {"name": "r²SCAN", "program": "dft", "known_error": "In our tests its isomer shifts missed 17 measured ones by 0.02 mm/s on average, of a range of 0.7."}, "notes": ["The parameters are for atoms at rest. Velocities are for the γ ray of 86.5 keV. The coupling is eQVzz, for the ground level's tabulated quadrupole moment Q of +1270 mb (Stone, IAEA, INDC(NDS)-0833, 2021). A site's number counts its element's sites in the structure's order.", "The isomer shift is against a source in SmPd₃, from the density at the nucleus by a straight line that is fitted to the measured shifts of 17 sites. Thirteen of those sites are in closely related silicides, and none is in an oxide. In our tests on three metals, Vzz was 0.4 to 1.6 times the measured one.", "Spin–orbit coupling is left out, which can move the gradients at and beside Gd. In our tests it moved some heavy elements' by next to nothing, and Bi's in Bi₂Se₃ by over half.", "The gradients are those of the magnetic state, whose order, uneven filling of the orbitals or slight distortion can give a site a gradient or an asymmetry that the structure's symmetry forbids.", "The remaining notes are on the crystal's structure and ground state.", "Without a U, r²SCAN can turn an insulating oxide or halide with moments into a metal.", "r²SCAN can choose the wrong magnetic order in a metal."], "caution": "The crystal's structure or ground state is in some doubt; see the notes after the results.", "structure": {"cell": {"a": 10.9, "b": 3.737, "c": 20.598}, "sites": [["Gd", "4c", 0.1045, 0.25, 0.1704], ["Gd", "4c", 0.1291, 0.25, 0.7559], ["Gd", "4c", 0.1313, 0.25, 0.9206], ["Gd", "4c", 0.1363, 0.25, 0.3313], ["C", "4c", 0.3713, 0.25, 0.3447], ["C", "4c", 0.3807, 0.25, 0.749], ["Br", "4c", 0.3687, 0.25, 0.142], ["Br", "4c", 0.3699, 0.25, 0.5458], ["Br", "4c", 0.3848, 0.25, 0.9452]], "relaxed_in": "r²SCAN", "starting_structure": "a measured one from the Crystallography Open Database"}, "values": {"sites": {"Gd1": {"isomer_shift_mm_per_s": 0.38, "quadrupole_coupling_mm_per_s": 4.87, "Vzz_1e21_V_per_m2": 11.1, "asymmetry": 0.35, "Vzz_axis": "at 55° to its shortest bond (to C)"}, "Gd2": {"isomer_shift_mm_per_s": 0.46, "quadrupole_coupling_mm_per_s": -4.27, "Vzz_1e21_V_per_m2": -9.71, "asymmetry": 0.13, "Vzz_axis": "along a (towards a neighbouring C)"}, "Gd3": {"isomer_shift_mm_per_s": 0.41, "quadrupole_coupling_mm_per_s": -3.65, "Vzz_1e21_V_per_m2": -8.3, "asymmetry": 0.54, "Vzz_axis": "along b"}, "Gd4": {"isomer_shift_mm_per_s": 0.42, "quadrupole_coupling_mm_per_s": 3.21, "Vzz_1e21_V_per_m2": 7.3, "asymmetry": 0.01, "Vzz_axis": "at 73° to its shortest bond (to C)"}}, "mean_isomer_shift_mm_per_s": 0.42}, "ground_state": {"method": "r²SCAN", "program": "dft", "energy_above_hull_meV_per_atom": 0, "magnetic_order": "antiferromagnetic", "kind_of_order_is_decided_in_this_method": false}, "notes_on_the_results": {"notes": ["No hyperfine field is given, since in our tests at Eu and Gd its contact part was 3 to 8 times the whole measured field.", "The remaining notes are on the crystal's structure and ground state.", "The magnetic order is undecided, since the lowest states are too close to rank with confidence."]}, "run_times": {"this_property": ["r²SCAN single point with electric field gradients, with its SCF unconverged (36 atoms, 132 k-points, spin-polarised): 52 min on 16 vCPUs (Intel Xeon).", "r²SCAN single point with electric field gradients, 2 runs (36 atoms, spin-polarised): 11 min (84 k-points) and 24 min (132 k-points) on 16 vCPUs (Intel Xeon).", "Together these used 23 vCPU-hours."]}}